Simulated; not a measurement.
{"material": "amorphous SiO₂/largely crystalline HfO₂ with an oxide layer of 50% Ba and 50% Mg", "family": "dipole layers between amorphous silica and largely crystalline hafnia", "design": {"dopant": "Ba", "codopant": "Mg", "share": 50}, "added_cations_1e14_per_cm2": {"Ba": 3.63, "Mg": 3.63}, "method": "Learned potentials made this structure. NEP89 quenched the two films, and PET-MAD relaxed them, and then, with every mass set to 25 u, melted the middle of the stack at 5000 K, held it at 3200 K for 4.5 ps, cooled it to 1400 K in 9 ps and then to 100 K, and relaxed it. r²SCAN at 500 eV (PAW, Γ point, dipole correction) then relaxed it for up to 12 steps, towards 0.12 eV/Å. Atoms tagged 0 stayed where the potentials put them, and those tagged 2 moved as one body. The undoped stacks' and crystalline oxides' values were calculated beforehand in the DFT code, with the same PAW files. A threshold shift is the vacuum step of a blank, which is the same stack with a layer of HfO₂, less this stack's.", "check_against_measurements": "This method missed its check: for six elements, differences between mean shifts were 0.32 V off, where 0.25 was allowed and predicting no change gives 0.44. That supports a large change's direction, and not its size. The other quantities are unchecked. No measured shift was compared for Ba.", "limits": "There is no silicon channel, gate metal or fixed charge, and the layer was put at the interface by hand. The potentials have no explicit long-range electrostatics. PET-MAD's energies favour large dipoles more than r²SCAN's do, so it probably exaggerates differences between layers. The slab's free faces can set its gap. The melt's height is fixed by an assumed volume for each oxide, which the added thickness mostly repeats.", "note": "This is one small glass. Its step scatters from glass to glass by 0.6 to 1.2 V, depending on the layer, so only the mean of many is a prediction. A state's shares are as the DFT code divides it among the atoms, and another division would give other shares.", "zero_of_the_shifts": "The blank only adds HfO₂ to HfO₂, which should shift nothing, yet its vacuum step lies 0.26 ± 0.05 V from that of the stack with no layer, for an unknown cause. So the zero of these shifts is unsure by about that much, and those from the blank were mostly more negative than the measured ones.", "threshold_shift_of_all_cells_V": {"mean": -0.983, "standard_error": 0.074, "cells": 128, "mean_from_the_stack_with_no_layer": -0.718}, "r2SCAN": {"vacuum_step_hafnia_less_silica_eV": -0.601, "slab_gap_eV": 4.411, "highest_filled_state_shares": {"O": 0.94, "Si": 0.03, "Hf": 0.01, "Ba": 0.01, "Mg": 0.01}, "lowest_empty_state_shares": {"O": 0.58, "Si": 0.08, "Hf": 0.01, "Ba": 0.29, "Mg": 0.04}, "threshold_shift_V": -1.229, "largest_force_left_eV_per_angstrom": 0.061, "dopants": {"Ba": {"effective_coordination_number": 4.07, "oxygen_bond_angstrom": 2.654, "share_of_its_oxygens_on_Si": 0.88, "share_of_its_oxygens_on_Hf": 0.29}, "Mg": {"effective_coordination_number": 4.13, "oxygen_bond_angstrom": 1.981, "share_of_its_oxygens_on_Si": 0.73, "share_of_its_oxygens_on_Hf": 0.53}}, "Si_O_Si_bridges": 38, "oxygens_on_one_Si": 20, "O_O_bonds": 0}, "structure_from_the_learned_potentials": {"cell_angstrom": [10.5, 10.5, 29.0], "elements": "O O Si O O Si O O O O Si Si O Si O O Si Si Si O Si O O O Si Si O O O O Si Si O O O O Si O O O O O Si O Si Si O Si O O O O Si O O O O O O O O Si O Si Si Si O O Si O O O O O Hf O O O O O O Hf Hf Hf Hf O Hf Hf O O O O O O O Hf O Hf O O O O O O Hf O Hf Hf O O Hf O Hf O O O O O Hf Hf Hf O O Hf O O O Hf O O O Hf Hf O O Hf O O O O Hf Hf O O O O Ba O O Mg Ba Ba O O O Mg Ba Mg O Mg", "tags": "1001110011011110011100101001010001101000000101000011000101100111111101012112212121111221111122222121122112221122212211111111222211122122121122221111111111111111", "positions_angstrom": [[7.278, 4.635, 14.797], [4.109, 6.675, 7.446], [1.584, 4.051, 7.969], [0.692, 10.072, 16.201], [0.152, 2.353, 16.089], [8.257, 3.839, 11.052], [2.352, 7.379, 5.693], [8.678, 5.124, 7.586], [2.893, 1.224, 10.293], [8.842, 3.159, 9.637], [1.629, 8.667, 6.414], [6.406, 3.312, 15.0], [1.654, 1.372, 17.711], [2.072, 8.402, 9.626], [5.997, 8.905, 11.963], [1.655, 8.47, 8.04], [7.398, 9.168, 8.502], [6.266, 7.407, 12.593], [6.534, 10.103, 11.067], [9.004, 5.193, 11.232], [3.836, 0.393, 6.271], [2.869, 3.189, 7.501], [5.089, 7.122, 13.651], [0.127, 3.354, 7.805], [3.724, 4.532, 16.153], [7.943, 5.652, 6.222], [7.91, 9.407, 5.402], [0.904, 9.162, 10.428], [6.96, 10.434, 7.582], [2.229, 6.847, 10.176], [5.672, 6.67, 7.866], [6.789, 10.482, 5.961], [5.194, 10.15, 5.721], [3.492, 9.193, 9.671], [7.783, 7.209, 13.149], [5.534, 3.272, 6.628], [1.27, 1.119, 16.091], [0.074, 8.82, 5.926], [6.182, 8.06, 8.562], [6.534, 6.389, 6.535], [7.602, 4.289, 5.35], [2.514, 9.981, 6.019], [3.943, 3.288, 6.272], [5.426, 0.321, 10.146], [9.007, 8.393, 6.128], [7.018, 8.5, 16.498], [3.984, 0.674, 7.877], [2.973, 6.073, 6.44], [8.116, 2.613, 7.253], [3.692, 1.853, 5.517], [8.632, 2.734, 12.202], [1.719, 4.315, 9.556], [9.042, 3.619, 8.101], [3.614, 4.779, 5.618], [7.008, 1.477, 5.317], [1.951, 4.849, 12.094], [8.846, 6.849, 5.575], [6.316, 2.456, 13.597], [6.614, 3.919, 10.885], [8.65, 8.45, 7.726], [5.913, 5.393, 8.834], [3.906, 0.275, 9.498], [7.326, 0.604, 12.01], [7.726, 1.705, 13.129], [2.479, 5.274, 10.676], [5.667, 5.168, 10.434], [6.587, 2.409, 16.314], [4.092, 4.854, 10.634], [7.038, 2.917, 6.087], [7.751, 9.557, 10.027], [1.665, 5.462, 7.191], [5.614, 9.317, 16.309], [0.466, 6.039, 23.677], [1.434, 2.589, 19.854], [2.575, 4.26, 19.478], [8.106, 7.781, 21.668], [5.386, 0.785, 21.863], [9.358, 0.874, 18.016], [8.15, 2.529, 23.622], [6.563, 7.896, 18.049], [0.46, 2.54, 23.682], [5.285, 9.639, 18.496], [2.424, 7.913, 19.454], [10.438, 6.016, 18.11], [5.296, 6.194, 18.404], [0.459, 9.542, 23.683], [6.858, 4.28, 23.25], [7.948, 7.807, 19.647], [9.271, 9.519, 19.922], [3.768, 3.82, 17.633], [6.715, 9.532, 19.945], [6.742, 6.144, 19.851], [8.106, 4.278, 21.664], [8.15, 9.526, 23.628], [5.385, 4.285, 21.86], [1.608, 7.791, 23.254], [0.136, 0.787, 21.866], [2.665, 0.888, 19.482], [2.856, 7.796, 21.667], [4.03, 2.608, 19.92], [1.4, 9.711, 19.304], [8.106, 0.777, 21.67], [5.385, 7.788, 21.862], [9.258, 2.495, 20.043], [5.472, 2.449, 18.214], [0.133, 7.79, 21.867], [4.27, 2.536, 22.149], [6.856, 7.781, 23.252], [6.656, 0.683, 18.055], [9.158, 4.21, 18.101], [1.606, 0.79, 23.257], [8.155, 6.025, 23.623], [9.521, 2.534, 22.151], [6.24, 4.419, 18.135], [5.709, 2.533, 23.677], [2.902, 9.542, 23.627], [7.176, 7.116, 15.765], [3.892, 9.63, 20.05], [7.811, 4.334, 19.574], [10.298, 9.364, 17.878], [10.499, 2.607, 18.353], [4.145, 0.783, 18.062], [3.973, 7.953, 18.168], [7.984, 0.752, 19.598], [2.857, 4.288, 21.664], [2.907, 6.04, 23.618], [2.904, 2.543, 23.625], [9.523, 6.034, 22.15], [1.189, 4.296, 17.868], [10.113, 5.817, 16.041], [4.025, 5.854, 19.882], [9.519, 9.537, 22.154], [6.855, 0.78, 23.254], [6.777, 2.52, 19.741], [5.713, 6.034, 23.674], [4.274, 6.037, 22.145], [9.268, 6.013, 19.997], [0.135, 4.285, 21.866], [1.505, 6.059, 19.634], [1.182, 7.737, 17.759], [1.611, 4.288, 23.252], [4.269, 9.537, 22.152], [5.708, 9.533, 23.68], [2.856, 0.794, 21.67], [2.427, 4.484, 15.261], [9.192, 7.656, 18.07], [0.461, 1.197, 10.249], [8.435, 1.185, 14.421], [6.11, 6.474, 11.242], [5.804, 6.001, 15.0], [3.271, 2.899, 13.101], [3.238, 8.67, 15.507], [8.306, 9.457, 16.56], [4.851, 3.907, 15.095], [2.402, 1.161, 14.97], [0.655, 4.222, 15.835], [9.568, 7.451, 11.269], [8.024, 0.906, 16.301], [4.409, 6.004, 16.432], [8.563, 6.147, 14.87]]}, "structure_after_r2SCAN": {"cell_angstrom": [10.5, 10.5, 29.0], "elements": "O O Si O O Si O O O O Si Si O Si O O Si Si Si O Si O O O Si Si O O O O Si Si O O O O Si O O O O O Si O Si Si O Si O O O O Si O O O O O O O O Si O Si Si Si O O Si O O O O O Hf O O O O O O Hf Hf Hf Hf O Hf Hf O O O O O O O Hf O Hf O O O O O O Hf O Hf Hf O O Hf O Hf O O O O O Hf Hf Hf O O Hf O O O Hf O O O Hf Hf O O Hf O O O O Hf Hf O O O O Ba O O Mg Ba Ba O O O Mg Ba Mg O Mg", "tags": "1001110011011110011100101001010001101000000101000011000101100111111101012112212121111221111122222121122112221122212211111111222211122122121122221111111111111111", "positions_angstrom": [[7.327, 4.934, 14.706], [4.109, 6.675, 7.446], [1.584, 4.051, 7.969], [0.658, 10.449, 16.069], [0.119, 2.733, 15.978], [8.25, 4.004, 10.986], [2.352, 7.379, 5.693], [8.678, 5.124, 7.586], [2.902, 1.319, 10.285], [8.793, 3.18, 9.633], [1.629, 8.667, 6.414], [6.446, 3.625, 14.911], [1.647, 1.739, 17.577], [2.063, 8.505, 9.622], [6.046, 9.128, 11.964], [1.655, 8.47, 8.04], [7.398, 9.168, 8.502], [6.268, 7.59, 12.503], [6.571, 10.287, 11.016], [8.99, 5.374, 10.959], [3.836, 0.393, 6.271], [2.869, 3.189, 7.501], [5.08, 7.29, 13.534], [0.127, 3.354, 7.805], [3.748, 4.872, 16.049], [7.943, 5.652, 6.222], [7.91, 9.407, 5.402], [0.914, 9.309, 10.411], [6.96, 10.434, 7.582], [2.188, 6.951, 10.174], [5.672, 6.67, 7.866], [6.789, 10.482, 5.961], [5.194, 10.15, 5.721], [3.493, 9.269, 9.692], [7.786, 7.376, 13.052], [5.534, 3.272, 6.628], [1.232, 1.494, 15.967], [0.074, 8.82, 5.926], [6.182, 8.06, 8.562], [6.534, 6.389, 6.535], [7.602, 4.289, 5.35], [2.514, 9.981, 6.019], [3.943, 3.288, 6.272], [5.434, 0.439, 10.091], [9.007, 8.393, 6.128], [7.001, 8.853, 16.381], [3.984, 0.674, 7.877], [2.973, 6.073, 6.44], [8.116, 2.613, 7.253], [3.692, 1.853, 5.517], [8.682, 2.998, 12.203], [1.75, 4.368, 9.546], [9.042, 3.619, 8.101], [3.614, 4.779, 5.618], [7.008, 1.477, 5.317], [1.86, 4.986, 12.067], [8.846, 6.849, 5.575], [6.35, 2.719, 13.542], [6.6, 4.077, 10.948], [8.65, 8.45, 7.726], [5.913, 5.393, 8.834], [3.9, 0.35, 9.498], [7.346, 0.889, 11.869], [7.737, 1.94, 13.051], [2.441, 5.387, 10.662], [5.652, 5.302, 10.443], [6.634, 2.747, 16.23], [4.071, 5.01, 10.682], [7.038, 2.917, 6.087], [7.758, 9.634, 10.006], [1.665, 5.462, 7.191], [5.594, 9.659, 16.195], [0.46, 6.436, 23.554], [1.434, 2.97, 19.722], [2.577, 4.636, 19.365], [8.1, 8.178, 21.545], [5.38, 1.182, 21.74], [9.359, 1.25, 17.899], [8.144, 2.926, 23.5], [6.573, 8.263, 17.938], [0.454, 2.936, 23.559], [5.294, 10.023, 18.377], [2.44, 8.296, 19.348], [10.464, 6.401, 17.994], [5.314, 6.574, 18.31], [0.453, 9.939, 23.56], [6.852, 4.677, 23.127], [7.963, 8.194, 19.526], [9.276, 9.911, 19.798], [3.77, 4.159, 17.52], [6.719, 9.906, 19.827], [6.744, 6.533, 19.748], [8.1, 4.675, 21.542], [8.144, 9.923, 23.506], [5.379, 4.682, 21.737], [1.602, 8.188, 23.131], [0.129, 1.184, 21.743], [2.665, 1.274, 19.356], [2.85, 8.193, 21.544], [4.032, 2.999, 19.804], [1.409, 10.089, 19.186], [8.1, 1.174, 21.547], [5.379, 8.185, 21.739], [9.257, 2.895, 19.911], [5.481, 2.825, 18.113], [0.127, 8.187, 21.744], [4.264, 2.933, 22.026], [6.85, 8.178, 23.13], [6.654, 1.056, 17.954], [9.167, 4.609, 17.971], [1.6, 1.187, 23.134], [8.149, 6.422, 23.5], [9.515, 2.932, 22.028], [6.251, 4.804, 18.012], [5.703, 2.93, 23.554], [2.895, 9.938, 23.504], [7.168, 7.455, 15.666], [3.89, 10.012, 19.924], [7.821, 4.725, 19.451], [10.311, 9.75, 17.772], [10.495, 2.997, 18.225], [4.148, 1.168, 17.954], [3.983, 8.32, 18.061], [7.986, 1.14, 19.481], [2.851, 4.685, 21.541], [2.9, 6.437, 23.495], [2.898, 2.94, 23.503], [9.517, 6.431, 22.028], [1.205, 4.676, 17.743], [10.166, 6.206, 15.912], [4.024, 6.239, 19.766], [9.513, 9.934, 22.032], [6.849, 1.177, 23.131], [6.783, 2.908, 19.626], [5.707, 6.431, 23.551], [4.267, 6.434, 22.022], [9.271, 6.397, 19.873], [0.129, 4.682, 21.743], [1.507, 6.449, 19.509], [1.229, 8.126, 17.616], [1.605, 4.685, 23.129], [4.263, 9.934, 22.03], [5.702, 9.93, 23.558], [2.85, 1.191, 21.548], [2.469, 4.832, 15.136], [9.228, 8.036, 17.961], [0.479, 1.365, 10.501], [8.446, 1.345, 14.307], [6.095, 6.674, 11.142], [5.837, 6.286, 14.93], [3.351, 3.159, 13.054], [3.159, 8.815, 15.519], [8.288, 9.802, 16.47], [4.9, 4.24, 15.019], [2.334, 1.566, 14.82], [0.684, 4.59, 15.698], [9.628, 7.594, 11.271], [8.036, 1.234, 16.202], [4.409, 6.352, 16.334], [8.569, 6.467, 14.805]]}, "run_times": ["melt and quench of 2 cells with the learned potential PET-MAD, 64 runs (160 atoms): 2,010 to 4,848 s each on 4 vCPUs (AMD EPYC, Intel Xeon).", "r²SCAN relaxation, 128 runs (160 atoms): 110 to 1,041 s each on 16 vCPUs (AMD EPYC, Intel Xeon).", "HSE06 single point, 4 runs (160 atoms): 398 to 559 s each on 16 vCPUs (AMD EPYC)."]}